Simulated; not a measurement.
{"formula": "Sn4Te3Se", "space_group": "Cmmm", "property": "Seebeck coefficient against doping and temperature", "of": {"carriers": "electrons"}, "method": {"name": "Boltzmann equation at a constant relaxation time, on r²SCAN's bands with spin–orbit coupling and without rVV10", "program": "The DFT code and BoltzTraP2 26.3.1", "known_error": "In our tests on six undoped semimetals at 300 K, it had the wrong sign in four, and missed the measured coefficients by 9 to 177 μV/K. In later tests with the DFT code on ScAs and WSi₂, whose bands overlap by over 1 eV, it had the right signs, and missed their small coefficients by up to 7 μV/K. Our only test on a doped crystal whose bands overlap by over 0.1 eV in r²SCAN was Cu₃SbSe₄, which is really a semiconductor, and there it missed measured coefficients by up to 340 μV/K."}, "notes": ["BoltzTraP2 interpolated the bands from 643 k-points that symmetry leaves distinct, and misses further points near the edges by about 5 meV.", "Each mass is that of one parabolic band with as many electrons and the same conductivity or Seebeck coefficient. Those are of the electrons alone, and count the undoped crystal's own among them.", "The values without an axis are for grains of all orientations side by side.", "While one sign of carrier conducts, the coefficient depends on how the relaxation time changes with energy, and not on its length. The second set of values has scattering in proportion to the density of states, which in doped crystals missed measurements by more, nearly always falling short, and sometimes had the wrong sign. Among undoped semimetals it had the measured sign in CoSi, NbP, NbAs, TaAs and ScAs, but on r²SCAN's bands not in Fe₂VAl.", "Doping only moves the Fermi level in the static crystal's bands, which is crude at 10²¹ per cm³. Phonon drag and polarons are left out, and whether the crystal can be so doped or so heated isn't calculated."], "caution": "Some of these results are doubtful; see the notes after them.", "structure": {"cell": {"a": 8.828, "b": 12.493, "c": 4.419}, "sites": [["Sn", "4g", 0.239, 0, 0], ["Sn", "4j", 0, 0.2441, 0.5], ["Te", "2c", 0.5, 0, 0.5], ["Te", "4e", 0.25, 0.25, 0], ["Se", "2d", 0, 0, 0.5]], "relaxed_in": "r²SCAN+rVV10", "starting_structure": "a calculated one from the Alexandria database"}, "values": {"net_doping_per_cm3": [1e+18, 1e+19, 1e+20, 1e+21], "seebeck_coefficient_microvolt_per_K": {"300 K": [-43, -91, -59, -48], "600 K": [10, -35, -121, -94], "900 K": [52, 27, -127, -132]}, "seebeck_coefficient_with_scattering_by_density_of_states_microvolt_per_K": {"300 K": [42, 69, -8, 5], "600 K": [21, 31, 30, 3], "900 K": [22, 24, 37, 2]}, "seebeck_coefficient_by_axis_microvolt_per_K": {"a": {"300 K": [-39, -82, -55, -47], "600 K": [18, -24, -114, -93], "900 K": [59, 36, -117, -130]}, "b": {"300 K": [-83, -122, -62, -47], "600 K": [-25, -74, -126, -94], "900 K": [27, 0, -144, -133]}, "c": {"300 K": [-20, -75, -61, -50], "600 K": [29, -15, -122, -96], "900 K": [65, 42, -122, -133]}}, "conductivity_over_relaxation_time_1e18_per_ohm_m_s": {"300 K": [2.8, 3.6, 13, 80], "600 K": [5.2, 5.4, 12, 79], "900 K": [10, 10, 13, 76]}, "conductivity_over_relaxation_time_by_axis_1e18_per_ohm_m_s": {"a": {"300 K": [3.2, 4.2, 13, 78], "600 K": [5.8, 5.9, 12, 77], "900 K": [11, 11, 14, 74]}, "b": {"300 K": [2.2, 3.2, 14, 79], "600 K": [4.2, 4.6, 13, 78], "900 K": [8.9, 8.9, 13, 76]}, "c": {"300 K": [3.0, 3.5, 12, 83], "600 K": [5.6, 5.6, 12, 81], "900 K": [11, 11, 13, 78]}}, "undoped_seebeck_coefficient_microvolt_per_K": {"300 K": -34, "600 K": 16, "900 K": 55}, "undoped_seebeck_coefficient_with_scattering_by_density_of_states_microvolt_per_K": {"300 K": 37, "600 K": 19, "900 K": 22}, "undoped_seebeck_coefficient_by_axis_microvolt_per_K": {"a": {"300 K": -30, "600 K": 23, "900 K": 61}, "b": {"300 K": -73, "600 K": -18, "900 K": 30}, "c": {"300 K": -11, "600 K": 34, "900 K": 68}}, "undoped_conductivity_over_relaxation_time_1e18_per_ohm_m_s": {"300 K": 2.8, "600 K": 5.2, "900 K": 10}, "undoped_conductivity_over_relaxation_time_by_axis_1e18_per_ohm_m_s": {"a": {"300 K": 3.2, "600 K": 5.8, "900 K": 11}, "b": {"300 K": 2.1, "600 K": 4.2, "900 K": 8.9}, "c": {"300 K": 3.0, "600 K": 5.7, "900 K": 11}}, "undoped_carriers_of_each_sign_per_cm3": {"300 K": 4.4e+18, "600 K": 1.3e+19, "900 K": 3.3e+19}, "fermi_level_above_the_conduction_band_bottom_eV": {"300 K": [-0.02, 0.01, 0.12, 0.38], "600 K": [-0.05, -0.03, 0.09, 0.36], "900 K": [-0.06, -0.05, 0.05, 0.33]}, "conductivity_mass_in_electron_masses": {"300 K": [0.15, 0.15, 0.23, 0.35], "600 K": [0.2, 0.21, 0.25, 0.36], "900 K": [0.26, 0.26, 0.28, 0.37]}, "seebeck_mass_in_electron_masses": {"300 K": [0.52, 0.51, 0.46, 1.6], "600 K": [0.54, 0.54, 0.61, 1.7], "900 K": [0.74, 0.74, 0.83, 1.7]}, "highest_power_factor_over_relaxation_time_1e10_W_per_m_K2_s": {"300 K": 19, "600 K": 70, "900 K": 130}, "doping_at_that_power_factor_per_cm3": {"300 K": 1e+21, "600 K": 1e+21, "900 K": 1e+21}, "seebeck_coefficient_at_that_power_factor_microvolt_per_K": {"300 K": -48, "600 K": -94, "900 K": -132}, "with_a_coefficient_of_at_least_100_microvolt_per_K": {"highest_power_factor_over_relaxation_time_1e10_W_per_m_K2_s": {"600 K": 53}, "doping_at_that_power_factor_per_cm3": {"600 K": 6e+20}, "seebeck_coefficient_at_that_power_factor_microvolt_per_K": {"600 K": -100}}, "overlap_of_these_bands_eV": 0.12}, "ground_state": {"method": "r²SCAN+rVV10", "program": "dft", "energy_above_hull_meV_per_atom": 23, "magnetic_order": "none"}, "notes_on_the_results": {"notes": ["The undoped crystal's own electrons and holes change the coefficient by 10 μV/K or more up to 10¹⁹ per cm³ at 300 K, up to 10²⁰ at 600 K and up to 10²⁰ at 900 K, and the second set's often at heavier doping and lower temperature too. Those values, of which some even have their sign reversed, hang on the overlap, and on giving electrons and holes the same relaxation time. r²SCAN can close a real gap. HSE06 gives these bands no gap.", "The bands have an overlap of 0.12 eV, against an overlap of 0.16 eV without spin–orbit coupling. A narrow gap or an overlap can change much with the method, and these results with it.", "Within 0.3 eV of their bottom, the conduction bands have minima at a point near k = (0.08, 0.98, 0.49) (2 valleys), at a point near k = (0, 0.13, 0) (2 valleys, 0.01 eV higher), at a point near k = (0, 0.07, 0) (one valley, 0.22 eV higher) and at a point near k = (0, 0.93, 0.5) (one valley, 0.22 eV higher). Here k is in the reciprocal axes of the conventional cell. Valleys with a barrier of under 15 meV between them count as one.", "If the real crystal has a gap, even HSE06 may leave it too narrow or closed, since the structure was relaxed without one, which can move the bonds that set it.", "The undoped values hang on the overlap, and the coefficient above all on the assumption that electrons and holes have the same relaxation time. At 300 K the two sets disagree even in its sign, so the bands alone don't settle it.", "The highest power factor is sought among the dopings of 10¹⁷ to 10²¹ per cm³ that give the coefficient the carriers' own sign, and leave the Fermi level within 0.5 eV of the overlap. At 300, 600 and 900 K it is still rising at one of those limits. At 300 and 600 K its coefficient is under 100 μV/K in size, so the carriers' own conduction of heat would leave a poor thermoelectric.", "The remaining notes are on the crystal's structure and ground state.", "The ground state's bands, in r²SCAN+rVV10, touch or overlap only slightly, and that functional can close a real gap."]}, "run_times": {"this_property": ["r²SCAN single point, 2 runs (8 atoms): 4 s (45 k-points) and 14 s (384 k-points) on 4 vCPUs (AMD EPYC).", "r²SCAN single point with band energies, 2 runs (8 atoms, 225 k-points): 9 s (bands at 166 k-points) and 21 s (bands at 519 k-points) on 16 vCPUs.", "r²SCAN single point with band energies, 2 runs (8 atoms, 225 k-points): 11 s (bands at 32 k-points) and 17 s (bands at 10 k-points) on 4 vCPUs.", "r²SCAN+SOC single point with band energies, 4 runs (8 atoms, 240 k-points): from 31 s (bands at 33 k-points) to 63 s (bands at 254 k-points) on 16 vCPUs (Intel Xeon), summing to 3.2 min.", "BoltzTraP2, band interpolation and Boltzmann transport (8 atoms, 9 bands, 643 irreducible k-points): 16 s on 4 vCPUs (AMD EPYC).", "BoltzTraP2, band interpolation and search for valleys (8 atoms, 9 bands, 643 irreducible k-points): 14 s on 4 vCPUs (AMD EPYC).", "Together these used 65 vCPU-minutes."]}}